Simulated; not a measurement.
{"formula": "OsP4", "space_group": "P-1", "property": "surface energy and band edges", "of": {"face": "(1 1 -2)", "termination": "2 P, with 3 P at 0.18 Å beneath it as cut"}, "method": {"name": "r²SCAN on a slab, with HSE06 for the band edges that are marked so", "program": "dft", "known_error": "In our tests on ten faces, ionisation energies were on average 0.4 eV off in HSE06 and 0.8 in r²SCAN, and up to 1.1 and 1.7 too low (MgO), and seven faces' affinities 0.3 and 0.4 eV off on average, and up to 0.9 and 1.2; the surface energy is untested."}, "notes": ["The band edges given are the crystal's own.", "Broken P–P bonds may be left dangling, and a face that rebonds can have a far lower energy and other band edges.", "The surface stress is rough: in our test on one face of a metal, it went from 0.8 to 1.9 N/m with the mesh and the thickness.", "The cut breaks 7.3 Os–P (2.38 to 2.40 Å) and 3.7 P–P (2.20 to 2.25 Å) bonds per nm², for the two new faces together.", "The slab is bare and stoichiometric. A learned potential (PET-OMat) chose its cut and starting positions, from which r²SCAN relaxed it, with its middle held. A reconstruction may have been missed.", "The values leave out spin–orbit coupling.", "The remaining notes are on the crystal's structure and ground state.", "The gap in r²SCAN is typically 20 to 30% too narrow, by our tests."], "caution": "Some of these results are doubtful; see the notes after them.", "values": {"surface_energy_J_per_m2": 1.33, "ionisation_energy_eV": 5.75, "electron_affinity_eV": 4.28, "ionisation_energy_hse06_eV": 6.09, "electron_affinity_hse06_eV": 4.09, "work_function_eV": 5.13, "gap_at_face_eV": 0.0, "tensile_surface_stress_averaged_over_directions_N_per_m": 0.8, "outer_atoms_move_out_from_slab_middle_A": {"P": {"least": -0.07, "greatest": 0.07}}}, "structure": {"cell": {"a": 4.735, "b": 7.177, "c": 7.567, "alpha": 111.22, "beta": 90.36, "gamma": 100.45}, "sites": [["Os", "1a", 0, 0, 0], ["Os", "2i", 0.0594, 0.6281, 0.3284], ["P", "2i", 0.1788, 0.1615, 0.7849], ["P", "2i", 0.2057, 0.7037, 0.8767], ["P", "2i", 0.2724, 0.4271, 0.4509], ["P", "2i", 0.3412, 0.9138, 0.5611], ["P", "2i", 0.3915, 0.1701, 0.2311], ["P", "2i", 0.4008, 0.6334, 0.1007]], "relaxed_in": "r²SCAN", "starting_structure": "a calculated one from the Materials Project", "slab": {"atoms": 90, "thickness_A": 17.2, "surface_cell": {"a": 8.89, "b": 9.29, "gamma": 96.7}}}, "ground_state": {"method": "r²SCAN", "program": "dft", "energy_above_hull_meV_per_atom": 0, "magnetic_order": "none"}, "notes_on_the_results": {"notes": ["The face has states of its own at the Fermi level. Moments or a larger reconstruction could open a gap and lower the energy.", "The band edges in HSE06 rest on its gap for the crystal, of 1.99 eV. In our tests on eight semiconductors of Ru or Ir, HSE06's gaps were 0.3 eV wider than measured on average, and r²SCAN's were the nearer in six.", "HSE06 was run on a mesh that is coarse for a slab with no gap, so its band edges are less sure."]}, "run_times": {"this_property": ["The learned potential PET-OMat, first guess at the structure, which DFT may not use (15 atoms): 8 s on 4 vCPUs (AMD EPYC).", "The learned potential PET-OMat, screening and relaxations of candidate slabs, 3 runs (at most 128 atoms): from 86 s (1 face) to 9.0 min (18 faces) on 16 vCPUs, summing to 12 min.", "r²SCAN relaxation in a fixed cell, 8 runs (cell with vacuum): from 26 s (60 atoms, 4 k-points, 7 steps) to 1.8 min (90 atoms, 20 k-points, 6 steps) on 16 vCPUs (AMD EPYC), summing to 8.8 min.", "r²SCAN single point, 12 runs: from 6 s (15 atoms, 152 k-points) to 2.2 min (90 atoms, 42 k-points, cell with vacuum) on 16 vCPUs (AMD EPYC), summing to 11 min.", "HSE06 single point with band energies (15 atoms, 72 k-points, bands at 8 k-points): 28 s on 16 vCPUs (AMD EPYC).", "r²SCAN single point with band energies, 2 runs (15 atoms, bands at 1 k-point): 11 s (40 k-points) and 13 s (72 k-points) on 4 vCPUs (AMD EPYC).", "r²SCAN single point with band energies (135 atoms, 8 k-points, bands at 14 k-points, cell with vacuum): 2.7 min on 16 vCPUs (AMD EPYC).", "HSE06 single point, 3 runs (cell with vacuum): from 2.1 min (60 atoms, 9 k-points) to 3.4 min (90 atoms, 4 k-points) on 16 vCPUs (AMD EPYC), summing to 8.6 min.", "Together these used 12 vCPU-hours.", "These runs were for 3 cuts of its faces together."]}}